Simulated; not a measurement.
{"molecule": "Ta(SH)2", "what": "The cross section and rate for the ionisation of bis(sulfanyl)tantalum by electrons, with its polarisability, in the gas", "formula": "H2S2Ta", "ligands": {"SH": "sulfanyl"}, "about": "Each species is calculated as one molecule in vacuum, in its lowest form found. Molecules are chosen to fill series, and some have never been made.", "series": ["The ions of M(SH)2, in the gas", "The ions of TaX2, in the gas", "The ions of Ta(SH)ₙ, in the gas"], "method": {"structure": "The lowest form found of the neutral, a doublet, from starts that the learned potential OrbMol-v2 proposed. It was relaxed in ωB97X-D3(BJ), in PySCF.", "cross_section": "The binary-encounter-Bethe (BEB) model of Kim and Rudd (Phys. Rev. A 50, 3954), a formula with no fitted constant, on the binding and kinetic energies of Hartree–Fock orbitals from PySCF 2.15.1. Those are in def2-TZVP. The level with the largest share (88%) of the orbital that ωB97X-D3(BJ)'s ion lacks is moved to ωB97M-V's vertical ionisation energy, as is any that lies above that, and the others keep Hartree–Fock's energies, which are often too deep. The rates depend strongly on those levels, so they're rougher than the peak. It's the total over all the ions that a collision gives, but leaves out excitation followed by autoionisation. Orbitals of like energies are listed together. Atoms beyond Ne have that basis uncontracted, and SBKJC core potentials, after Huo and Kim (Chem. Phys. Lett. 319, 576). Ionisation from those cores is left out.", "on_G₀W₀'s_levels": "The same sum, on ωB97X-D3(BJ)'s orbitals in that basis, with their binding energies from PySCF's G₀W₀ (density-fitted, by analytic continuation), and with no level moved. Each estimates a band of the photoelectron spectrum, without spin–orbit coupling, though beyond about 20 eV a real band often breaks up into satellites. Levels that DFT puts deeper than 40 eV only keep DFT's energies, and are marked so. A level's make-up is Löwdin's, in the free atoms' orbitals. Each spin has levels of its own, which only roughly stand for the ion's multiplets.", "dipole_and_polarisability": "ωB97M-V without its VV10 term, in PySCF, with all electrons in x2c-TZVPPall and diffuse functions. The polarisability is the electronic part alone, from the dipole in small static fields."}, "checks_against_measurements": ["On 1 measured peak cross section of a transition metal's compound, BEB on Hartree–Fock's levels is off by 0.30 Å² (2.0%), but that is too few to judge. BEB on G₀W₀'s levels is off by 9.7%.", "The rates, and the cross sections away from the peak, aren't checked.", "On 23 measured first photoelectron bands of transition metals' compounds (mostly closed shells), G₀W₀ is off by a mean of 0.25 eV (2.6%) and at most 0.7 eV, which passes the limit of 5% that was set beforehand. Their deeper levels aren't checked.", "On 16 measured polarisabilities (of hydrides, halides, three metallocenes and OsO4), ωB97M-V is off by a mean of 0.31 Å³ (3.6%), which passes the limit of 6% that was set beforehand, as do its trends. It had no case like this one, so this counts as unchecked."], "doubts": ["Some of these results are doubtful; see the notes after them."], "vertical_ionisation_energy_eV": {"ωB97M-V": 7.58, "PBE0-D3(BJ)": 7.35, "r²SCAN-D4": 7.35, "B2GP-PLYP-D3(BJ)": 7.37, "CCSD(T)": 7.51}, "Hartree–Fock_orbitals_[binding_eV,kinetic_eV,electrons]": [[7.9, 24.9, 1, "moved to the ionisation energy"], [8.8, 25.3, 1], [9.2, 38.6, 1], [10.7, 17.7, 2], [11.1, 18.2, 2], [11.2, 22.8, 2], [13.0, 22.0, 2], [15.0, 18.1, 4], [25.8, 13.7, 2], [26.4, 12.4, 2], [47.8, 47.7, 1], [49.4, 46.3, 3], [50.5, 45.7, 2], [88.4, 35.8, 2]], "BEB_cross_section_Å²": {"8 eV": 0.0619, "10 eV": 0.542, "12 eV": 1.58, "15 eV": 3.72, "20 eV": 7.07, "30 eV": 10.8, "50 eV": 13.1, "70 eV": 13.2, "100 eV": 12.3, "200 eV": 9.22, "500 eV": 5.2, "1000 eV": 3.1}, "its_peak": {"eV": 60, "Å²": 13.3}, "BEB_rate_coefficient_for_Maxwellian_electrons_m³_per_s": {"kT = 2 eV": {"value": 8.4e-16, "with_the_methods'_highest_and_lowest_ionisation_energies": [8.4e-16, 9e-16]}, "kT = 3 eV": {"value": 5.2e-15, "with_the_methods'_highest_and_lowest_ionisation_energies": [5.2e-15, 5.5e-15]}, "kT = 5 eV": {"value": 2.7e-14, "with_the_methods'_highest_and_lowest_ionisation_energies": [2.7e-14, 2.8e-14]}, "kT = 10 eV": {"value": 1.2e-13, "with_the_methods'_highest_and_lowest_ionisation_energies": [1.2e-13, 1.2e-13]}}, "on_G₀W₀'s_levels": {"G₀W₀_levels_[binding_eV,kinetic_eV,electrons,make-up]": [[7.2, 22.4, 1, "48% Ta 5d, 45% Ta 6s"], [7.8, 26.8, 1, "61% Ta 5d, 32% Ta 6s"], [7.8, 34.9, 1, "85% Ta 5d"], [10.3, 17.8, 2, "96% S 3p"], [10.7, 23.4, 2, "90% S 3p"], [10.8, 19.0, 2, "76% S 3p, 23% Ta 5d"], [12.3, 22.2, 2, "74% S 3p"], [14.3, 18.3, 4, "55% S 3p, 25% H 1s"], [22.1, 13.7, 2, "76% S 3s, 20% H 1s"], [22.6, 12.6, 2, "66% S 3s"], [45.3, 46.4, 4, "98% Ta 5p", "DFT's"], [45.8, 46.6, 2, "100% Ta 5p", "DFT's"], [79.9, 36.5, 2, "99% Ta 5s", "DFT's"]], "BEB_cross_section_Å²": {"8 eV": 0.185, "10 eV": 1.05, "12 eV": 2.43, "15 eV": 4.95, "20 eV": 8.54, "30 eV": 12.6, "50 eV": 14.9, "70 eV": 14.8, "100 eV": 13.7, "200 eV": 10.2, "500 eV": 5.68, "1000 eV": 3.38}, "its_peak": {"eV": 58, "Å²": 15.0}, "BEB_rate_coefficient_for_Maxwellian_electrons_m³_per_s": {"kT = 2 eV": 1.3e-15, "kT = 3 eV": 7.4e-15, "kT = 5 eV": 3.5e-14, "kT = 10 eV": 1.4e-13}, "agreement": "Its first level, at 7.21 eV, is 4% below ωB97M-V's vertical ionisation energy without its spin–orbit shift. Its peak is 13% above that on Hartree–Fock's levels, and its rate at kT = 3 eV is 42% above theirs."}, "in_ωB97M-V": {"dipole_moment_D": 1.44, "mean_polarisability_Å³": 14.9}, "atoms_in_ωB97X-D3(BJ)_Å": "Ta 0.000 0.000 0.000; S -0.900 -1.896 -0.948; H -0.436 -2.452 0.217; S 0.312 2.267 -0.260; H 0.901 2.120 0.970", "notes_on_the_results": {"doubts": ["The methods disagree on the spin of Ta(SH)2: the quartet is lower in PBE0-D3(BJ), by up to 0.07 eV. The relaxed Ta(SH)2 is taken as the doublet in every method.", "In the reference determinant of B2GP-PLYP-D3(BJ), Ta(SH)2 is a mixture of spins (⟨S²⟩ is 1.29, against 0.75 for a pure doublet), which makes B2GP-PLYP-D3(BJ) less sure."]}, "run_times": ["ωB97X-D3(BJ) relaxations of a neutral species, with its vibrations, and its single points in four functionals and with spin–orbit coupling, and its ions at that structure, its Hartree–Fock orbitals and its dipole in small fields, in PySCF (5 atoms): 1,252 s on 4 vCPUs (AMD EPYC).", "ωB97X-D3(BJ) single points of a neutral and its cation, with the neutral's Hartree–Fock orbitals and G0W0 levels, in PySCF (5 atoms): 84 s on 4 vCPUs (AMD EPYC)."]}